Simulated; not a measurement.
{"formula": "RuAl2", "space_group": "Fddd", "property": "Seebeck coefficient against doping and temperature", "of": {"carriers": "holes"}, "method": {"name": "Boltzmann equation at a constant relaxation time, on HSE06's bands with spin–orbit coupling, as our own script fitted them to its levels and r²SCAN's", "program": "The DFT code and BoltzTraP2 26.3.1", "known_error": "In our tests on 16 doped crystals with gaps under 1 eV in r²SCAN, it missed 66 measured coefficients by 20 μV/K in the median, and nine in ten by under 70."}, "notes": ["BoltzTraP2 interpolated the bands from 350 k-points that symmetry leaves distinct, and misses further points near the edges by about 1 meV.", "In an intermetallic compound of a transition metal, HSE06 can make the gap far too wide.", "The undoped values hang on the gap, and the coefficient above all on the assumption that electrons and holes have the same relaxation time. At 300 K they hold only for a perfect crystal, since a real one's defects can outnumber so few carriers. At 300 K the coefficient can be tens of μV/K off, since the sums count no state over 18 kT from the Fermi level.", "Each mass is that of one parabolic band with as many holes and the same conductivity or Seebeck coefficient. Those are of the holes alone, and count the undoped crystal's own among them.", "The values without an axis are for grains of all orientations side by side.", "While one sign of carrier conducts, the coefficient depends on how the relaxation time changes with energy, and not on its length. The second set of values has scattering in proportion to the density of states, which in doped crystals missed measurements by more, nearly always falling short, and sometimes had the wrong sign.", "Doping only moves the Fermi level in the static crystal's bands, which is crude at 10²¹ per cm³. Phonon drag and polarons are left out, and whether the crystal can be so doped or so heated isn't calculated.", "The remaining notes are on the crystal's structure and ground state.", "In an intermetallic compound, boride, carbide or silicide of a transition metal, the gap in r²SCAN can be too wide as well as too narrow."], "caution": "Some of these results are doubtful; see the notes after them.", "structure": {"origin_choice": 2, "cell": {"a": 4.706, "b": 7.979, "c": 8.783}, "sites": [["Ru", "8a", 0.125, 0.125, 0.125], ["Al", "16f", 0.125, 0.454, 0.125]], "relaxed_in": "r²SCAN", "starting_structure": "a calculated one from the Materials Project"}, "values": {"net_doping_per_cm3": [1e+18, 1e+19, 1e+20, 1e+21], "seebeck_coefficient_microvolt_per_K": {"300 K": [318, 139, 37, null], "600 K": [398, 217, 73, null], "900 K": [252, 257, 110, null]}, "seebeck_coefficient_with_scattering_by_density_of_states_microvolt_per_K": {"300 K": [268, 100, 16, null], "600 K": [352, 168, 34, null], "900 K": [311, 209, 53, null]}, "seebeck_coefficient_by_axis_microvolt_per_K": {"a": {"300 K": [318, 139, 36, null], "600 K": [402, 217, 72, null], "900 K": [330, 262, 108, null]}, "b": {"300 K": [317, 139, 38, null], "600 K": [396, 218, 77, null], "900 K": [220, 257, 116, null]}, "c": {"300 K": [318, 140, 38, null], "600 K": [383, 218, 71, null], "900 K": [73, 237, 104, null]}}, "conductivity_over_relaxation_time_1e18_per_ohm_m_s": {"300 K": [0.13, 1.2, 10, null], "600 K": [0.12, 1.2, 9.9, null], "900 K": [0.36, 1.1, 9.4, null]}, "conductivity_over_relaxation_time_by_axis_1e18_per_ohm_m_s": {"a": {"300 K": [0.22, 2.2, 18, null], "600 K": [0.22, 2.0, 17, null], "900 K": [0.59, 2.0, 16, null]}, "b": {"300 K": [0.097, 0.95, 8.0, null], "600 K": [0.095, 0.9, 7.8, null], "900 K": [0.29, 0.9, 7.6, null]}, "c": {"300 K": [0.057, 0.56, 4.8, null], "600 K": [0.057, 0.53, 4.6, null], "900 K": [0.2, 0.54, 4.3, null]}}, "undoped_seebeck_coefficient_microvolt_per_K": {"300 K": 718, "600 K": 343, "900 K": 217}, "undoped_seebeck_coefficient_with_scattering_by_density_of_states_microvolt_per_K": {"300 K": 977, "600 K": 492, "900 K": 327}, "undoped_seebeck_coefficient_by_axis_microvolt_per_K": {"a": {"300 K": 919, "600 K": 476, "900 K": 327}, "b": {"300 K": 681, "600 K": 294, "900 K": 172}, "c": {"300 K": 230, "600 K": 58, "900 K": -9}}, "undoped_conductivity_over_relaxation_time_1e18_per_ohm_m_s": {"300 K": 3.1e-05, "600 K": 0.026, "900 K": 0.31}, "undoped_conductivity_over_relaxation_time_by_axis_1e18_per_ohm_m_s": {"a": {"300 K": 5e-05, "600 K": 0.041, "900 K": 0.49}, "b": {"300 K": 2.5e-05, "600 K": 0.021, "900 K": 0.26}, "c": {"300 K": 1.9e-05, "600 K": 0.015, "900 K": 0.19}}, "undoped_carriers_of_each_sign_per_cm3": {"300 K": 220000000000000.0, "600 K": 1.8e+17, "900 K": 2.4e+18}, "fermi_level_below_the_valence_band_top_eV": {"300 K": [-0.03, 0.06, 0.28, null], "600 K": [-0.11, 0.02, 0.27, null], "900 K": [-0.14, -0.03, 0.24, null]}, "conductivity_mass_in_electron_masses": {"300 K": [0.22, 0.23, 0.28, null], "600 K": [0.24, 0.24, 0.28, null], "900 K": [0.26, 0.26, 0.3, null]}, "seebeck_mass_in_electron_masses": {"300 K": [0.25, 0.25, 0.27, null], "600 K": [0.26, 0.26, 0.27, null], "900 K": [0.27, 0.27, 0.29, null]}, "highest_power_factor_over_relaxation_time_1e10_W_per_m_K2_s": {"300 K": 2.4, "600 K": 6.4, "900 K": 14}, "doping_at_that_power_factor_per_cm3": {"300 K": 1e+19, "600 K": 3e+19, "900 K": 3e+20}, "seebeck_coefficient_at_that_power_factor_microvolt_per_K": {"300 K": 137, "600 K": 137, "900 K": 76}, "with_a_coefficient_of_at_least_100_microvolt_per_K": {"highest_power_factor_over_relaxation_time_1e10_W_per_m_K2_s": {"900 K": 11}, "doping_at_that_power_factor_per_cm3": {"900 K": 7e+19}, "seebeck_coefficient_at_that_power_factor_microvolt_per_K": {"900 K": 133}}, "gap_of_these_bands_eV": 0.58}, "ground_state": {"method": "r²SCAN", "program": "dft", "energy_above_hull_meV_per_atom": 0, "magnetic_order": "none"}, "notes_on_the_results": {"notes": ["The bands are r²SCAN's, corrected by a fit to HSE06's own levels at 71 k-points. Near the edges the fit misses a point that is left out of it by about 4 meV, on average.", "The bands have a gap of 0.58 eV, against a gap of 0.16 eV in r²SCAN with spin–orbit coupling.", "Within 0.3 eV of their top, the valence bands have maxima at Γ (one valley).", "The undoped crystal's own electrons and holes change the coefficient by 10 μV/K or more up to 10¹⁸ per cm³ at 600 K and up to 10¹⁹ at 900 K, and the second set's often at heavier doping and lower temperature too. Those values hang on the gap, and on giving electrons and holes the same relaxation time.", "A null Seebeck coefficient at one doping is where the Fermi level would lie over 0.5 eV beyond the gap, which wasn't calculated.", "The highest power factor is sought among the dopings of 10¹⁷ to 10²¹ per cm³ that give the coefficient the carriers' own sign, and leave the Fermi level within 0.5 eV of the gap. At 900 K it is still rising at one of those limits. At 900 K its coefficient is under 100 μV/K in size, so the carriers' own conduction of heat would leave a poor thermoelectric."]}, "run_times": {"this_property": ["r²SCAN+SOC single point with band energies, 3 runs (6 atoms, 240 k-points): from 10 s (bands at 95 k-points) to 17 s (bands at 269 k-points) on 16 vCPUs (AMD EPYC), summing to 37 s.", "r²SCAN+SOC single point with band energies, 2 runs (6 atoms, 240 k-points): 14 s (bands at 24 k-points) and 23 s (bands at 9 k-points) on 4 vCPUs.", "Gaussian-process model of a hybrid's correction to the bands, 3 runs: 1 to 2 s each on 4 vCPUs (AMD EPYC), summing to 4 s.", "HSE06+SOC single point with band energies, 2 runs (6 atoms, 105 k-points, light settings): 3.1 min (bands at 20 k-points) and 3.3 min (bands at 27 k-points) on 16 vCPUs (AMD EPYC).", "BoltzTraP2, band interpolation and Boltzmann transport (6 atoms, 4 bands, 350 irreducible k-points): 8 s on 4 vCPUs (AMD EPYC).", "BoltzTraP2, band interpolation and search for valleys (6 atoms, 4 bands, 350 irreducible k-points): 5 s on 4 vCPUs (AMD EPYC).", "Together these used 2.0 vCPU-hours."]}}